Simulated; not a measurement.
{"formula": "Cu3V2O8", "space_group": "P2_1/c", "property": "surface energy and band edges", "of": {"face": "(1 1 1)", "termination": "O (out of 3 O), with Cu at 0.35 Å, O at 0.74 Å, 2 O (out of 3 O) at 1.22 Å and V at 1.57 Å beneath it as cut"}, "method": {"name": "r²SCAN on a slab", "program": "dft", "known_error": "Magnets with a gap are untested, and on ten faces of other crystals ionisation energies were on average 0.8 eV too low in r²SCAN and 0.4 eV off in HSE06, and up to 1.7 and 1.1 too low."}, "notes": ["The slab was started in the crystal's magnetic order, and no other was tried at the face.", "The band edges are the crystal's own, and leave out the face's states in the gap.", "The moments are sizes, for each element's outermost atoms, however deep those lie. Each is within a sphere whose radius is about 0.4 of its atom's shortest bond, so a change in that bond at the face changes the value by that alone.", "The cut isn't flat, but goes round some atoms.", "The slab's atoms weren't shaken in DFT, so any distortion that orders the orbitals at the face may have been missed. In our tests with a U on six faces whose ions have a choice of orbitals, shaking lowered two surface energies, by 12 and 23%.", "The slab is bare and stoichiometric. A learned potential (PET-OMat) chose its cut and starting positions, from which r²SCAN relaxed it, with its middle held. A reconstruction may have been missed.", "The remaining notes are on the crystal's structure and ground state.", "r²SCAN can choose the wrong magnetic order, or give one to a crystal that really has none."], "caution": "Some of these results are doubtful; see the notes after them.", "values": {"surface_energy_J_per_m2": 0.68, "ionisation_energy_eV": 7.57, "electron_affinity_eV": 6.41, "gap_at_face_eV": 0.51, "filled_surface_states_above_valence_top_eV": 0.29, "empty_surface_states_below_conduction_bottom_eV": 0.36, "tensile_surface_stress_averaged_over_directions_N_per_m": -0.5, "outer_atoms_move_out_from_slab_middle_A": {"O": -0.25}, "moment_within_spheres_of_topmost_atoms_μB": {"Cu": 0.58}, "their_moment_within_spheres_in_the_crystal_μB": {"Cu": 0.65}}, "structure": {"cell": {"a": 6.225, "b": 7.925, "c": 6.446, "beta": 110.2}, "sites": [["Cu", "2a", 0, 0, 0], ["Cu", "4e", 0.263, 0.2434, 0.3946], ["V", "4e", 0.2543, 0.6168, 0.1466], ["O", "4e", 0.0242, 0.7374, 0.5475], ["O", "4e", 0.2313, 0.0104, 0.8595], ["O", "4e", 0.2481, 0.0046, 0.4323], ["O", "4e", 0.4939, 0.224, 0.2636]], "relaxed_in": "r²SCAN", "starting_structure": "a measured one from the Crystallography Open Database", "slab": {"atoms": 156, "thickness_A": 19.8, "surface_cell": {"a": 10.08, "b": 10.22, "gamma": 61.6}}}, "ground_state": {"method": "r²SCAN", "program": "dft", "energy_above_hull_meV_per_atom": 1, "magnetic_order": "antiferromagnetic"}, "notes_on_the_results": {"notes": ["A calculation of the band edges in HSE06 failed.", "The cut breaks 11.0 Cu–O (1.90 to 2.33 Å) bonds per nm², besides 4.4 Cu–O (2.68 Å) contacts, for the two new faces together.", "Another cut of this face, which the learned potential puts about as low or lower, wasn't calculated to the end or failed a check.", "The remaining notes are on the crystal's structure and ground state.", "Without a U, the gap in r²SCAN of a compound with moments on an open d shell can be several times too narrow."]}, "run_times": {"this_property": ["The learned potential PET-OMat, first guess at the structure, which DFT may not use (26 atoms): 11 s on 4 vCPUs (AMD EPYC).", "The learned potential PET-OMat, screening and relaxations of candidate slabs, 4 runs: from 60 s (at most 96 atoms, 1 face) to 6.8 min (at most 198 atoms, 5 faces) on 16 vCPUs (Intel Xeon), summing to 15 min.", "r²SCAN relaxation in a fixed cell, 8 runs (spin-polarised, cell with vacuum): from 8.7 min (52 atoms, 9 k-points, 5 steps) to 2.1 h (156 atoms, 9 k-points, 6 steps) on 16 vCPUs, summing to 7.0 h.", "r²SCAN single point, 15 runs (spin-polarised): from 64 s (26 atoms, 99 k-points) to 37 min (156 atoms, 9 k-points, cell with vacuum) on 16 vCPUs, summing to 2.7 h.", "r²SCAN single point with band energies, 2 runs (156 atoms, 9 k-points, bands at 14 k-points, spin-polarised, cell with vacuum): 41 to 70 min each on 32 vCPUs (AMD EPYC).", "r²SCAN single point with band energies, 3 runs (spin-polarised): from 15 s (26 atoms, 24 k-points, bands at 1 k-point) to 29 min (78 atoms, 25 k-points, bands at 20 k-points, cell with vacuum) on 16 vCPUs, summing to 52 min.", "HSE06 single point with band energies (26 atoms, 24 k-points, bands at 3 k-points, spin-polarised): 5.6 min on 16 vCPUs (AMD EPYC).", "HSE06 single point, out of memory, 2 runs (104 atoms, 4 k-points, spin-polarised, cell with vacuum): 41 to 68 s each on 16 vCPUs (AMD EPYC).", "HSE06 single point, with its SCF unconverged (104 atoms, 4 k-points, spin-polarised, cell with vacuum): 45 min on 32 vCPUs (Intel Xeon).", "HSE06 single point, with its SCF unconverged (52 atoms, 9 k-points, spin-polarised, cell with vacuum): 8.2 min on 16 vCPUs (AMD EPYC).", "HSE06 single point, 2 runs (52 atoms, 9 k-points, spin-polarised, cell with vacuum): 55 min to 2.3 h each on 16 vCPUs (AMD EPYC).", "Together these used 313 vCPU-hours.", "These runs were for 4 cuts of its faces together."]}}